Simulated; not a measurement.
{"formula": "MnPS3", "space_group": "R-3", "property": "electronic permittivity and Born charges", "method": {"name": "HSE06 perturbation theory, with the ions held, on the structure from r²SCAN+rVV10, in its magnetic order", "program": "dft", "known_error": "In our tests of HSE06 on 15 magnetic insulators, beside four in which it gave no value or didn't finish, the electronic permittivity was typically 6% from the measured one, and no crystal's mean error was much over 10%, except in two compounds of Eu, whose values were 20 and 51% too high, but no tested crystal was made of layers or chains."}, "notes": ["The structure's stability wasn't tested in HSE06.", "The remaining notes are on the crystal's structure and ground state.", "Without a U, the gap in r²SCAN+rVV10 of a compound with moments on an open d shell can be several times too narrow.", "r²SCAN+rVV10 can choose the wrong magnetic order, or give one to a crystal that really has none."], "caution": "Some of these results are doubtful; see the notes after them.", "structure": {"cell": {"a": 6.033, "c": 19.332}, "sites": [["Mn", "6c", 0, 0, 0.1672], ["P", "6c", 0, 0, 0.4431], ["S", "18f", 0.0016, 0.3264, 0.5836]], "relaxed_in": "r²SCAN+rVV10", "starting_structure": "a calculated one from the Alexandria database"}, "values": {"electronic_permittivity": null, "refractive_index": null, "principal_refractive_indices": null, "birefringence": null, "reflectance_below_the_gap": null, "electronic_polarisability_Å3_per_formula_unit": null, "electronic_permittivity_tensor": null, "born_charges_e": null}, "ground_state": {"method": "r²SCAN+rVV10", "program": "dft", "energy_above_hull_meV_per_atom": 0, "magnetic_order": "antiferromagnetic"}, "notes_on_the_results": {"notes": ["The numbers that follow are only as calculated, and are too unsure to count as results. The response to a field didn't converge with the k-points of our usual mesh, and a run on a finer one gave no result.", "Electronic permittivity ε∞, with the ions held: 6.01 in the plane of a and b and 4.05 along c, with a mean of 5.36. Well below the gap and above the vibrations, the mean gives a refractive index of 2.315, and the birefringence is 0.439, with the lower index for a field along c.", "Born charges in e, as means over directions: Mn +2.17 (principal values +1.29, +2.61 and +2.61), P +2.18 (principal values +0.69, +2.93 and +2.93), S −1.45 (principal values −2.33, −1.37 and −0.66)."]}, "run_times": {"this_property": ["HSE06 single point (10 atoms, 25 k-points, spin-polarised): 77 s on 16 vCPUs (AMD EPYC).", "HSE06 DFPT permittivity and Born charges with their ground state (10 atoms, 25 k-points, spin-polarised): 16 min on 16 vCPUs (AMD EPYC).", "HSE06 DFPT permittivity and Born charges with their ground state, unfinished (10 atoms, 98 k-points, spin-polarised): 5.0 h on 16 vCPUs (AMD EPYC).", "Together these used 85 vCPU-hours."]}}